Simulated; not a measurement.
{"material": "Pnma LaScO₃(001) on Fm-3m Ni(110)", "what": "A dielectric film's permittivity, and the inverse capacitance of its ideal interface, calculated in r²SCAN+rVV10", "check_against_measurements": "The interface capacitance from this method failed its check against measurements, so it is only an ideal, abrupt interface's and shouldn't be taken for a real device's. On six measured capacitors it did worse than guessing, being about 60 m²/F too low for two of amorphous Al₂O₃, for which sapphire stood in, and from 7 too low to 9 too high for the others. The permittivities were far better than guessing, but also missed the bars that were set beforehand: the static one through a few crystals with soft modes, and the electronic one narrowly.", "cell": {"method": "Both lattices are from r²SCAN+rVV10 in VASP, and the electrode is strained to fit the film. This is the pair's smallest fit, whose faces needn't be those that would grow. The learned potential PET-MAD, with D3's dispersion, relaxed 30 placings and chose the endings and how the two lie. The potential has no spin, so it held the electrode rigid, with stand-ins for any Fe or Co. r²SCAN+rVV10 in our DFT code then relaxed the stack to 0.01 eV/Å, within any symmetry that it nearly had, and with the electrode's last 3 Å held where that potential left it. In DFT the electrode started as a ferromagnet. It wasn't searched for unstable modes, and nothing tests whether the two would react.", "film": {"bulk_lattice_lengths_A": [5.786, 8.083, 5.672], "atoms": 90, "thickness_between_outer_atoms_A": 24.4, "plane_at_the_interface_before_relaxing": "2 O"}, "electrode": {"bulk_lattice_lengths_A": [3.469, 3.469, 3.469], "atoms": 48, "thickness_between_outer_atoms_A": 9.1, "plane_at_the_interface_before_relaxing": "6 Ni", "strain_in_the_plane": "−3.7% and −4.9%"}, "shortest_distance_across": "1.91 Å, from the electrode's Ni to the film's O"}, "definitions": "The permittivity is along the film's normal. For a film of thickness t, 1/C per area is t/(ε ε₀) plus this one interface's inverse capacitance, and a capacitor's other interface adds its own. t counts from where the film would begin if all its atoms had the density of its middle, and each Å by which that plane is moved into the film adds 11.29/ε m²/F. A negative value only means that the film acts thinner than t. The added oxide thickness is the same quantity in Å of SiO₂. The electrode's imperfect screening is included. A small part of that, the Fermi level's rise within its bands, was worked out from its levels outside the program. Here t counts from 0.86 Å above the electrode's highest atom. Our DFT code's own output counts t from the input's dielectric_boundary, midway between the two sides, and lacks that small part, so it prints another value.", "with_relaxed_ions": {"method": "r²SCAN+rVV10, on 5×3 k-points with 0.15 eV of Gaussian smearing. A charged sheet over the film draws in 3×10¹² electrons per cm², and the values come from a straight line through the potential's change in the film. The ions relax in its field, at 0 K, with the film free along its normal and in shear but clamped in its plane. Constant forces cancel those that the first relaxation left.", "program": "Our DFT code (PAW, 500 eV)", "known_error": "The permittivity was a median of 4% from measurements at room temperature, on 39 crystals, but four of the five measured above 30 came out 18 to 110% too high. The inverse capacitance failed its check, and in trials on about 40 stacks a thicker film, a tighter relaxation or an electrode's finer k-mesh moved it by up to 0.8 m²/F, but for one that then fell into another structure.", "moment_of_the_cell_bohr_magnetons": 35.0, "errors_from_the_lines_bend_and_any_leak_alone": {"permittivity": 0.2, "inverse_capacitance_m2_per_F": 0.04}, "static_permittivity": 29.6, "inverse_interface_capacitance_m2_per_F": -0.1, "added_oxide_thickness_A": 0.0}, "with_frozen_ions": {"method": "r²SCAN+rVV10, on 5×3 k-points with 0.15 eV of Gaussian smearing. A charged sheet over the film draws in 3×10¹² electrons per cm², and the values come from a straight line through the potential's change in the film. The ions are frozen.", "program": "Our DFT code (PAW, 500 eV)", "known_error": "The permittivity was 5% too high on average, against 36 measured crystals. This inverse capacitance wasn't compared with measurements. A k-mesh twice as fine moved it by up to 0.3 m²/F on ten electrodes. VASP repeated it within 0.5 on five of the six stacks that had a value in both codes.", "moment_of_the_cell_bohr_magnetons": 35.0, "errors_from_the_lines_bend_and_any_leak_alone": {"permittivity": 0.002, "inverse_capacitance_m2_per_F": 0.01}, "electronic_permittivity": 4.73, "inverse_interface_capacitance_m2_per_F": -0.8, "added_oxide_thickness_A": -0.3}, "bulk_crystal": {"method": "The dielectric response of the film's bulk crystal in r²SCAN+rVV10, along the film's normal, at 0 K and in a fixed cell", "program": "our DFT code", "known_error": "Against measurements, the electronic value was 5% too high on average (41 crystals). The static one was a median of 5% off (43), but up to 60% too high where a mode is soft, and over three times too high in rutile.", "pressure_at_this_lattice_GPa": -0.8, "static_permittivity": 29.9, "electronic_permittivity": 4.74}, "structure": {"about": "As relaxed above. The first 90 atoms are the film's.", "cell_in_the_plane_A": [[5.786, 0.0], [0.0, 8.083]], "symbols": "O O O La Sc Sc La O O O O O O La Sc Sc La O O O O O O La Sc Sc La O O O O O O La Sc Sc La O O O O O O La Sc Sc La O O O O O O La Sc Sc La O O O O O O La Sc Sc La O O O O O O La Sc Sc La O O O O O O La Sc Sc La O O O Ni Ni Ni Ni Ni Ni Ni Ni Ni Ni Ni Ni Ni Ni Ni Ni Ni Ni Ni Ni Ni Ni Ni Ni Ni Ni Ni Ni Ni Ni Ni Ni Ni Ni Ni Ni Ni Ni Ni Ni Ni Ni Ni Ni Ni Ni Ni Ni", "positions_A": "2.11 4.01 40.85; 2.11 0.12 40.85; -0.22 6.11 40.55; 3.13 2.07 40.03; 0.29 8.05 39.99; 0.29 4.16 39.99; 3.15 6.11 40.21; 5.68 2.07 39.84; 4.20 4.38 38.84; 4.20 7.83 38.84; 1.15 4.44 38.23; 1.15 7.78 38.23; 2.70 2.07 37.76; 5.57 6.11 37.21; 2.94 8.12 37.19; 2.94 4.09 37.19; 0.25 2.07 37.18; 3.13 6.11 36.65; 4.63 3.63 36.01; 4.63 0.50 36.01; 1.75 3.66 35.51; 1.75 0.47 35.51; 0.22 6.11 34.89; 3.18 2.07 34.41; 0.04 0.06 34.35; 0.04 4.07 34.35; 2.68 6.11 34.28; 5.65 2.07 33.78; 4.12 4.51 33.20; 4.12 7.70 33.20; 1.23 4.51 32.68; 1.23 7.71 32.68; 2.75 2.07 32.06; 5.57 6.11 31.59; 2.94 0.05 31.52; 2.94 4.09 31.52; 0.30 2.07 31.45; 3.12 6.11 30.97; 4.65 3.67 30.37; 4.65 0.46 30.37; 1.76 3.67 29.84; 1.76 0.46 29.84; 0.22 6.11 29.24; 3.19 2.07 28.75; 0.04 0.04 28.69; 0.04 4.09 28.69; 2.68 6.11 28.63; 5.65 2.07 28.15; 4.12 4.51 27.53; 4.12 7.71 27.53; 1.22 4.51 27.01; 1.22 7.71 27.01; 2.75 2.07 26.42; 5.57 6.11 25.92; 2.93 0.05 25.86; 2.93 4.09 25.86; 0.30 2.07 25.80; 3.12 6.11 25.31; 4.64 3.66 24.70; 4.64 0.48 24.71; 1.75 3.66 24.19; 1.75 0.47 24.19; 0.22 6.11 23.58; 3.19 2.07 23.09; 0.04 0.05 23.03; 0.04 4.09 23.03; 2.68 6.11 22.97; 5.64 2.07 22.46; 4.11 4.49 21.89; 4.10 7.74 21.89; 1.22 4.52 21.37; 1.22 7.71 21.37; 2.74 2.07 20.70; 5.59 6.11 20.24; 2.93 8.13 20.22; 2.93 4.09 20.22; 0.27 2.07 20.11; 3.13 6.11 19.73; 4.66 3.71 19.07; 4.67 0.41 19.07; 1.71 3.79 18.52; 1.71 0.36 18.52; 0.17 6.11 17.84; 3.07 2.06 17.43; 5.75 0.05 17.34; 5.75 4.09 17.35; 2.71 6.10 17.42; 0.03 2.08 16.98; 3.82 4.24 16.48; 3.84 8.05 16.47; 2.58 1.61 6.00; 2.58 7.67 7.28; 2.58 1.61 8.57; 0.65 2.28 9.86; 2.57 1.62 11.14; 0.65 2.28 12.45; 2.55 1.67 13.73; 0.63 2.22 15.10; 2.58 5.65 6.00; 2.58 3.63 7.28; 2.58 5.65 8.57; 0.65 6.32 9.86; 2.59 5.65 11.13; 0.65 6.31 12.40; 2.57 5.69 13.68; 0.67 6.30 14.92; 4.51 2.96 6.00; 4.51 0.94 7.28; 4.51 2.96 8.57; 2.58 3.63 9.85; 4.51 2.95 11.12; 2.58 3.64 12.43; 4.51 2.93 13.69; 2.57 3.72 15.00; 4.51 7.00 6.00; 4.51 4.98 7.28; 4.51 7.00 8.57; 2.57 7.68 9.86; 4.50 7.00 11.11; 2.57 7.69 12.41; 4.51 6.98 13.62; 2.53 7.73 15.00; 0.65 4.31 6.00; 0.65 2.28 7.28; 0.65 4.31 8.57; 4.51 4.97 9.85; 0.66 4.29 11.14; 4.52 4.96 12.41; 0.67 4.26 13.75; 4.53 4.98 14.86; 0.65 0.26 6.00; 0.65 6.33 7.28; 0.65 0.26 8.57; 4.51 0.94 9.85; 0.65 0.27 11.14; 4.50 0.94 12.41; 0.66 0.23 13.71; 4.49 0.86 14.84"}, "run_times": ["structure search with the learned potential PET-MAD and D3 (138 atoms): 365 s on 16 vCPUs (AMD EPYC).", "r²SCAN+rVV10 relaxation of the stack in our DFT code (138 atoms): 2,372 s on 32 vCPUs (AMD EPYC).", "r²SCAN+rVV10 gating of the stack with frozen ions in our DFT code (138 atoms): 1,838 s on 60 vCPUs (AMD EPYC).", "r²SCAN+rVV10 gating of the stack with relaxed ions in our DFT code (138 atoms): 6,439 s on 60 vCPUs (Intel Xeon).", "r²SCAN+rVV10 dielectric response of the bulk crystal in our DFT code (20 atoms): 153 s on 16 vCPUs (AMD EPYC)."]}